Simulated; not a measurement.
{"formula": "SiO2", "space_group": "P3_221", "property": "point defect", "of": {"defect": "As on O's site"}, "method": {"name": "HSE06 supercell at one k-point, with the atoms relaxed from where r²SCAN left them after a search in PBEsol, and corrected for its size, with r²SCAN's changes of energy in a larger supercell of 162 atoms", "program": "VASP 6.6.1, with our DFT code for the band gap and the permittivities, and pydefect 0.10.1 for the correction", "known_error": "This sort of defect wasn't checked systematically, but donors' levels deeper than 0.1 eV were 0.3 eV from measured ones on average, and anion vacancies' 0.5 eV; those tests had no larger supercell and no relaxation in the hybrid. This method failed a later check on impurities of many sorts, though it would have passed without the cases in Ge. It missed 11 of 52 measured levels, and we allowed at most a fifth. With each missed one put at a band edge, it was off by 17% of the gap on average, and a guess of mid-gap by 24%. That leaves out 54 more, which it hadn't settled or hadn't been run for. Of the 33 in hosts other than Ge it missed 2, and was off by 9%, against that guess's 24%."}, "notes": ["Charges from +3 to −1 were calculated, in a supercell of 72 atoms whose images lie 9.8 Å apart. There, at one mean-value k-point, away from Γ, VASP relaxed 27 defect structures with PBEsol, and then, with r²SCAN, the best at each charge that the defect held. A relaxation stops, often at its first step in the second functional, once it is predicted to gain under 4 meV more in the first or 8 meV in the second, and that gain is counted. One that runs out of steps may have up to 50 meV left. The size correction (after Kumagai and Oba) uses a static permittivity of 4.4 to 4.6 by axis.", "The remaining notes are on the crystal's structure and ground state.", "The gap in r²SCAN is typically 20 to 30% too narrow, by our tests."], "caution": "Some of these results are doubtful; see the notes after them.", "structure": {"cell": {"a": 4.923, "c": 5.418}, "sites": [["Si", "3a", 0.4693, 0, "2/3"], ["O", "6c", 0.1448, 0.7315, 0.5483]], "relaxed_in": "r²SCAN", "starting_structure": "a measured one from the Crystallography Open Database"}, "values": {"host_band_gap_eV": 7.81, "stable_charges": [3, 2, 1, 0, -1], "further_charges_may_be_stable": true, "transition_levels": [{"charges": "+3/+2", "above_valence_band_eV": 1.16, "below_conduction_band_eV": 6.65}, {"charges": "+2/+1", "above_valence_band_eV": 2.18, "below_conduction_band_eV": 5.63}, {"charges": "+1/0", "above_valence_band_eV": 2.56, "below_conduction_band_eV": 5.25}, {"charges": "0/-1", "above_valence_band_eV": 5.13, "below_conduction_band_eV": 2.68}], "capture_of_a_carrier": {"charge_before": -1, "captures": "hole", "zero_phonon_line_eV": 5.13, "relaxation_energy_eV": 1.04, "mean_phonon_energy_meV": 86, "huang_rhys_factor": 12.0, "classical_barrier_to_nonradiative_capture_eV": 4.02, "emission_peak_if_radiative_eV": 4.09, "emission_width_at_300_K_eV": 0.73}}, "ground_state": {"method": "r²SCAN", "program": "our DFT code", "energy_above_hull_meV_per_atom": 0, "magnetic_order": "none"}, "notes_on_the_results": {"notes": ["VASP then relaxed the perfect cell and five of the defect's structures in HSE06, on the same lattice. The perfect cell's atoms moved by up to 0.02 Å, which gained 0.05 eV, and the defect's structures were given the same moves beforehand. The valence-band top is the perfect cell's highest level, moved by r²SCAN's step from its k-point to the true top. The gap of 7.81 eV is HSE06's by our DFT code on r²SCAN's structure, plus the 0.03 eV by which relaxing widened it at the cell's k-point.", "With r²SCAN, VASP also relaxed the states that are stable or nearly so in a larger supercell, of 162 atoms whose images lie 13.8 Å apart, and corrected them likewise. That changed their energies by +0.53 eV at +3, +0.26 eV at +2, +0.09 eV at +1, −0.15 eV at 0 and −0.21 eV at −1. HSE06 wasn't run in that cell, and its energies at those charges are given the same changes. A still larger cell might move a level by up to as much again, either way.", "As the Fermi level rises through the gap, the defect's charge goes from +3 to +2, then +1, then 0, then −1. (+3/+2) lies 1.16 eV above the valence-band top and 6.65 eV below the conduction-band bottom. (+2/+1) lies 2.18 eV above the valence-band top and 5.63 eV below the conduction-band bottom. (+1/0) lies 2.56 eV above the valence-band top and 5.25 eV below the conduction-band bottom. (0/−1) lies 5.13 eV above the valence-band top and 2.68 eV below the conduction-band bottom.", "Counting from the valence-band top, the study from r²SCAN's energies, in HSE06's gap of 7.78 eV on r²SCAN's structure, has (+3/+2) at 1.07 eV; (+2/+1) at 2.19 eV; (+1/0) at 2.47 eV; (0/−1) at 5.16 eV.", "At a charge of −1, it has 2 Si at 2.17 Å, where O had 2 Si at 1.61 Å, and lies 0.9 Å off the site. At a charge of 0, with one unpaired electron and 77% of the atoms' spin on one As, it has 2 Si at 2.24 Å, where O had 2 Si at 1.61 Å, and lies 0.8 Å off the site. At a charge of +1, it has 1 O at 2.10 Å and 2 Si at 2.29 to 2.34 Å, where O had 2 Si at 1.61 Å, and lies 1.1 Å off the site, and 4 O atoms have moved 0.6 to 0.7 Å off their sites. At a charge of +2, with one unpaired electron and 82% of the atoms' spin on one As, it has 1 O at 2.05 Å and 1 Si at 2.35 Å, where O had 2 Si at 1.61 Å (of which 1 Si is now 3.25 Å away), and lies 1.1 Å off the site, and one Si atom has moved 1.5 Å away from the defect's site. At a charge of +3, it has 2 O at 1.97 Å, where O had 2 Si at 1.61 Å (of which 2 Si are now 2.49 to 3.39 Å away), and lies 1.4 Å off the site, and one Si atom has moved 1.5 Å away from the defect's site.", "The defect's own relaxation in HSE06 gained 0.05 eV at +3, 0.04 eV at +2, 0.02 eV at +1, 0.02 eV at 0 and 0.03 eV at −1.", "At a charge of −1 the defect can capture a hole from the valence-band top, which frees 5.13 eV. The atoms then move, by 2.8 amu^½ Å in mass-weighted distance, and give 1.04 eV to phonons, so the emission peaks at 4.09 eV. Of that relaxation, 0.39 eV is the correction for the cell's size, mostly for the ions' polarisation beyond it. The motion and its forces are only those within the cell. By the forces that set off that motion, the phonons' mean energy is 86 meV, and so the Huang–Rhys factor is 12. That makes the band 0.71 eV wide at half its height in the cold, and 0.73 eV at 300 K. The two states' parabolas cross 4.0 eV up, which is the classical barrier to capture without light. Any error in HSE06's gap passes into these energies. Stiff modes rule the phonons' mean energy, so the Huang–Rhys factor is a lower bound. In our one test, HSE06 put the emission of C in GaN 0.6 eV too low.", "At a charge of +3, +2 and +1 at least one starting structure didn't settle, or rearranged the whole cell, and is left out.", "No charge more positive than +3 was calculated, though it may reach one, so a level may be missing. Only the nearest neighbours are listed, so longer bonds may be left out.", "HSE06 often makes so wide a gap too narrow, by a few tenths of an eV or, in the widest, by over 2 eV, so levels may lie further from one edge or both than is given, and one just inside the true gap may be missed.", "The functionals r²SCAN and HSE06 agree that this defect can turn positive (a donor level) or negative (an acceptor level), and that it is stable at a charge of +3, +2, +1, 0 and −1. A level counts here however deep it is, and needn't dope the crystal. Further charges may be stable in each. The defect has no settled list of charges in DD-RSH-CAM. Of the levels that can be compared, (+3/+2) differs most: r²SCAN and HSE06 put it 14% and 15% of the way up their gaps, and differ by 1% of the gap. Levels that aren't settled in DD-RSH-CAM are left out of this comparison, and the functionals may differ more on those. These results aren't independent: each hybrid starts from r²SCAN's structures and spins and tries no other charge, and r²SCAN takes HSE06's band edges."]}, "run_times": {"this_property": ["Our DFT code, r²SCAN single point (9 atoms, 5×5×5 k-mesh): 3 s on 4 vCPUs (AMD EPYC).", "Our DFT code, HSE06 single point with band energies (9 atoms, 4×4×4 k-mesh, bands at 3 k-points): 11 s on 16 vCPUs (AMD EPYC).", "Our DFT code, r²SCAN single point with band energies (9 atoms, 180 k-points, bands at 4 k-points): 4 s on 4 vCPUs (AMD EPYC).", "Our DFT code, r²SCAN DFPT Γ-point phonons, permittivity and Born charges with their ground state (9 atoms, 5×5×5 k-mesh, further k-points of its own for the field's response): 11 s on 16 vCPUs (AMD EPYC).", "pydefect, finite-size charge corrections, 36 runs: 2 to 3 s each on 4 vCPUs, summing to 96 s.", "Its runs, timed or not, include those on the perfect crystal, and the semilocal search for the defect's structures."]}}